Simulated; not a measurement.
{"material": "amorphous SiO₂/largely crystalline HfO₂ with an oxide layer of 75% Rb and 25% Y", "family": "dipole layers between amorphous silica and largely crystalline hafnia", "design": {"dopant": "Rb", "codopant": "Y", "share": 25}, "added_cations_1e14_per_cm2": {"Rb": 5.44, "Y": 1.81}, "method": "Learned potentials made this structure. NEP89 quenched the two films, and PET-MAD relaxed them, and then, with every mass set to 25 u, melted the middle of the stack at 5000 K, held it at 3200 K for 4.5 ps, cooled it to 1400 K in 9 ps and then to 100 K, and relaxed it. r²SCAN at 500 eV (PAW, Γ point, dipole correction) then relaxed it for up to 12 steps, towards 0.12 eV/Å. Atoms tagged 0 stayed where the potentials put them, and those tagged 2 moved as one body. The undoped stacks' and crystalline oxides' values were calculated beforehand in the DFT code, with the same PAW files. A threshold shift is the vacuum step of a blank, which is the same stack with a layer of HfO₂, less this stack's.", "check_against_measurements": "This method missed its check: for six elements, differences between mean shifts were 0.32 V off, where 0.25 was allowed and predicting no change gives 0.44. That supports a large change's direction, and not its size. The other quantities are unchecked. No measured shift was compared for Rb. Measured with Y alone, in other stacks: −0.14 V for 0.1 nm of its oxide, and −0.22 V for 0.7 nm (Zheng et al., IEEE Transactions on Electron Devices, 2022).", "limits": "There is no silicon channel, gate metal or fixed charge, and the layer was put at the interface by hand. The potentials have no explicit long-range electrostatics. PET-MAD's energies favour large dipoles more than r²SCAN's do, so it probably exaggerates differences between layers. The slab's free faces can set its gap. The melt's height is fixed by an assumed volume for each oxide, which the added thickness mostly repeats.", "note": "This is one small glass. Its step scatters from glass to glass by 0.6 to 1.2 V, depending on the layer, so only the mean of many is a prediction. A state's shares are as the DFT code divides it among the atoms, and another division would give other shares.", "zero_of_the_shifts": "The blank only adds HfO₂ to HfO₂, which should shift nothing, yet its vacuum step lies 0.26 ± 0.05 V from that of the stack with no layer, for an unknown cause. So the zero of these shifts is unsure by about that much, and those from the blank were mostly more negative than the measured ones.", "threshold_shift_of_all_cells_V": {"mean": -1.668, "standard_error": 0.107, "cells": 122, "mean_from_the_stack_with_no_layer": -1.406}, "r2SCAN": {"vacuum_step_hafnia_less_silica_eV": -0.502, "slab_gap_eV": 3.899, "highest_filled_state_shares": {"O": 0.93, "Si": 0.0, "Hf": 0.02, "Rb": 0.02, "Y": 0.03}, "lowest_empty_state_shares": {"O": 0.5, "Si": 0.04, "Hf": 0.27, "Rb": 0.19, "Y": 0.01}, "threshold_shift_V": -1.022, "largest_force_left_eV_per_angstrom": 0.075, "dopants": {"Rb": {"effective_coordination_number": 5.3, "oxygen_bond_angstrom": 2.92, "share_of_its_oxygens_on_Si": 0.61, "share_of_its_oxygens_on_Hf": 0.39}, "Y": {"effective_coordination_number": 4.39, "oxygen_bond_angstrom": 2.204, "share_of_its_oxygens_on_Si": 0.33, "share_of_its_oxygens_on_Hf": 0.56}}, "Si_O_Si_bridges": 46, "oxygens_on_one_Si": 5, "O_O_bonds": 0}, "structure_from_the_learned_potentials": {"cell_angstrom": [10.5, 10.5, 29.0], "elements": "O Si Si O O O Si O O O O Si O Si Si O Si Si O O O Si Si O O O O O O O O O Si O O O Si Si O O O Si O O O O Si O Si O Si O O O O Si O O Si Si O O Si Si O O Si O Si O O O Hf O O Hf O O Hf O O O Hf Hf Hf O O Hf O O Hf O O Hf O O O Hf O O O O O O Hf Hf O O O O O O O O O O O Hf Hf O O O O O O Hf Hf O O Hf O O Hf Hf Hf O O O O Hf O Hf Hf Hf Rb O O Rb Rb Rb O Rb O O O Y Y Rb", "tags": "11011110011110101111101110110111100101000000001100000110011111001001000012212211222112212211122211111112211121121222122111212212221122222111122111111111111111", "positions_angstrom": [[1.522, 2.528, 9.438], [1.675, 7.904, 9.244], [0.545, 3.571, 8.709], [3.791, 3.566, 13.89], [0.073, 4.638, 9.856], [7.718, 2.137, 11.44], [4.334, 2.881, 12.58], [4.433, 6.752, 5.122], [5.133, 9.379, 5.618], [8.903, 9.499, 10.663], [4.858, 5.538, 9.383], [10.018, 6.046, 10.448], [9.16, 0.593, 12.739], [8.955, 9.348, 6.759], [5.366, 10.358, 13.057], [5.259, 4.156, 5.178], [9.996, 4.683, 13.313], [8.37, 9.72, 12.236], [9.035, 5.078, 14.606], [5.499, 2.032, 9.93], [9.328, 3.376, 12.653], [8.358, 6.497, 8.012], [3.579, 9.82, 10.911], [5.583, 3.73, 11.925], [3.104, 2.975, 11.475], [4.256, 7.725, 7.56], [8.698, 6.464, 9.603], [9.86, 5.841, 12.049], [6.817, 6.023, 7.936], [4.886, 1.364, 12.672], [8.753, 8.541, 13.196], [6.727, 9.959, 12.256], [5.8, 0.576, 9.289], [9.848, 2.943, 7.735], [9.446, 10.3, 7.973], [4.104, 9.428, 12.409], [4.066, 5.213, 5.556], [1.902, 2.022, 10.943], [5.896, 3.523, 7.588], [5.955, 1.586, 5.663], [10.474, 4.151, 5.445], [6.244, 3.152, 6.042], [1.408, 8.662, 7.796], [2.59, 8.597, 5.555], [10.284, 9.016, 5.833], [8.441, 7.936, 7.332], [6.529, 2.951, 10.83], [9.675, 1.425, 10.168], [6.064, 0.06, 6.276], [7.864, 3.404, 5.856], [1.165, 8.214, 6.263], [2.559, 4.74, 5.108], [1.379, 4.453, 7.612], [7.367, 0.421, 9.269], [2.556, 0.545, 10.859], [1.242, 4.994, 6.06], [0.971, 6.608, 6.091], [2.452, 6.493, 9.04], [9.41, 1.95, 11.798], [8.92, 0.161, 9.501], [4.915, 9.978, 10.062], [7.041, 4.156, 9.846], [9.262, 3.897, 6.52], [3.867, 6.323, 8.349], [2.649, 8.638, 10.302], [5.434, 0.229, 7.776], [4.122, 8.143, 5.961], [0.454, 7.364, 10.16], [6.134, 4.733, 8.65], [9.126, 5.378, 7.162], [7.634, 10.082, 6.119], [3.843, 5.244, 7.155], [3.375, 2.297, 18.452], [5.438, 7.741, 22.075], [5.437, 10.464, 21.881], [0.146, 2.083, 18.191], [8.938, 7.74, 22.073], [7.19, 5.254, 23.836], [9.649, 4.906, 16.531], [8.324, 5.894, 17.909], [8.94, 10.464, 21.882], [0.187, 2.814, 23.886], [8.938, 3.961, 23.463], [8.645, 4.933, 19.732], [8.922, 10.225, 19.728], [3.687, 5.255, 23.836], [8.936, 2.49, 22.073], [3.776, 7.773, 18.279], [3.687, 8.063, 23.888], [7.188, 2.813, 23.892], [0.314, 7.557, 18.452], [0.142, 9.04, 20.033], [9.15, 0.776, 18.003], [8.939, 9.21, 23.465], [0.189, 8.062, 23.888], [0.189, 0.005, 23.839], [1.01, 4.561, 13.797], [2.144, 5.095, 19.773], [3.957, 3.967, 19.435], [5.439, 6.394, 18.218], [8.973, 8.511, 18.139], [2.261, 6.289, 18.243], [5.701, 8.973, 18.046], [0.187, 5.255, 23.836], [1.939, 3.96, 23.463], [7.158, 7.678, 18.575], [1.549, 3.352, 19.066], [3.756, 9.161, 19.792], [7.188, 0.003, 23.838], [3.627, 1.144, 20.265], [1.834, 8.777, 18.224], [8.94, 5.214, 21.879], [3.662, 8.261, 16.403], [1.939, 10.463, 21.881], [5.439, 5.215, 21.88], [5.439, 2.49, 22.076], [7.181, 1.035, 20.188], [5.439, 3.961, 23.463], [7.188, 6.626, 22.363], [7.223, 6.442, 20.24], [4.904, 0.984, 18.001], [0.146, 1.143, 20.175], [1.939, 2.489, 22.074], [7.219, 9.058, 20.023], [3.688, 2.814, 23.889], [3.688, 1.374, 22.364], [5.457, 5.176, 19.814], [7.189, 8.062, 23.89], [1.937, 5.214, 21.88], [1.938, 9.21, 23.464], [9.432, 3.709, 18.403], [6.98, 3.907, 19.699], [0.187, 6.625, 22.362], [5.439, 9.211, 23.465], [0.187, 1.374, 22.363], [1.938, 7.741, 22.072], [3.688, 0.004, 23.84], [0.69, 1.982, 11.996], [1.88, 0.898, 18.108], [1.898, 10.156, 19.775], [0.213, 6.461, 16.709], [7.187, 1.375, 22.365], [3.688, 6.626, 22.362], [5.499, 10.382, 19.676], [1.024, 9.5, 13.152], [3.306, 2.885, 16.609], [0.22, 3.12, 16.339], [3.037, 5.738, 15.612], [2.746, 5.685, 11.856], [7.095, 6.431, 12.603], [0.167, 6.096, 19.986], [7.026, 2.489, 17.361], [5.514, 10.189, 14.63], [2.364, 0.608, 14.877], [3.745, 6.394, 20.312], [1.98, 2.671, 14.899], [3.91, 10.36, 16.1], [8.276, 9.784, 15.625]]}, "structure_after_r2SCAN": {"cell_angstrom": [10.5, 10.5, 29.0], "elements": "O Si Si O O O Si O O O O Si O Si Si O Si Si O O O Si Si O O O O O O O O O Si O O O Si Si O O O Si O O O O Si O Si O Si O O O O Si O O Si Si O O Si Si O O Si O Si O O O Hf O O Hf O O Hf O O O Hf Hf Hf O O Hf O O Hf O O Hf O O O Hf O O O O O O Hf Hf O O O O O O O O O O O Hf Hf O O O O O O Hf Hf O O Hf O O Hf Hf Hf O O O O Hf O Hf Hf Hf Rb O O Rb Rb Rb O Rb O O O Y Y Rb", "tags": "11011110011110101111101110110111100101000000001100000110011111001001000012212211222112212211122211111112211121121222122111212212221122222111122111111111111111", "positions_angstrom": [[1.528, 2.521, 9.417], [1.679, 7.902, 9.241], [0.545, 3.571, 8.709], [3.718, 3.615, 13.834], [0.065, 4.645, 9.847], [7.716, 2.163, 11.441], [4.307, 2.884, 12.569], [4.433, 6.752, 5.122], [5.133, 9.379, 5.618], [8.927, 9.506, 10.64], [4.856, 5.538, 9.379], [9.99, 6.058, 10.411], [9.19, 0.613, 12.721], [8.955, 9.348, 6.759], [5.388, 10.364, 13.021], [5.259, 4.156, 5.178], [9.844, 4.789, 13.258], [8.416, 9.738, 12.211], [8.775, 5.25, 14.428], [5.511, 2.048, 9.915], [9.295, 3.381, 12.709], [8.358, 6.497, 8.012], [3.537, 9.824, 10.923], [5.569, 3.732, 11.928], [3.121, 2.941, 11.424], [4.256, 7.725, 7.56], [8.675, 6.487, 9.588], [9.705, 5.871, 11.975], [6.817, 6.023, 7.936], [4.898, 1.379, 12.684], [8.769, 8.555, 13.172], [6.757, 9.986, 12.22], [5.793, 0.585, 9.29], [9.848, 2.943, 7.735], [9.446, 10.3, 7.973], [4.117, 9.431, 12.403], [4.066, 5.213, 5.556], [1.886, 2.013, 10.928], [5.896, 3.523, 7.588], [5.955, 1.586, 5.663], [10.474, 4.151, 5.445], [6.244, 3.152, 6.042], [1.408, 8.662, 7.796], [2.59, 8.597, 5.555], [10.284, 9.016, 5.833], [8.441, 7.936, 7.332], [6.522, 2.967, 10.834], [9.655, 1.454, 10.16], [6.064, 0.06, 6.276], [7.864, 3.404, 5.856], [1.165, 8.214, 6.263], [2.559, 4.74, 5.108], [1.379, 4.453, 7.612], [7.358, 0.404, 9.272], [2.473, 0.51, 10.879], [1.242, 4.994, 6.06], [0.971, 6.608, 6.091], [2.444, 6.487, 9.017], [9.412, 1.984, 11.799], [8.92, 0.178, 9.495], [4.867, 10.025, 10.064], [7.042, 4.168, 9.849], [9.262, 3.897, 6.52], [3.867, 6.323, 8.349], [2.669, 8.606, 10.303], [5.434, 0.229, 7.776], [4.122, 8.143, 5.961], [0.451, 7.353, 10.136], [6.134, 4.733, 8.65], [9.126, 5.378, 7.162], [7.634, 10.082, 6.119], [3.843, 5.244, 7.155], [2.865, 2.65, 18.259], [4.902, 8.102, 21.841], [4.9, 10.826, 21.647], [-0.361, 2.445, 17.99], [8.401, 8.102, 21.839], [6.653, 5.616, 23.602], [9.281, 5.248, 16.365], [7.852, 6.269, 17.67], [8.404, 10.825, 21.648], [-0.349, 3.175, 23.652], [8.401, 4.323, 23.229], [8.108, 5.305, 19.493], [8.384, 10.589, 19.497], [3.15, 5.617, 23.602], [8.399, 2.852, 21.839], [3.201, 8.091, 18.088], [3.15, 8.425, 23.654], [6.651, 3.174, 23.658], [-0.224, 7.915, 18.249], [-0.392, 9.397, 19.808], [8.621, 1.155, 17.783], [8.403, 9.572, 23.231], [-0.348, 8.424, 23.654], [-0.348, 0.367, 23.605], [0.864, 4.795, 13.744], [1.616, 5.435, 19.56], [3.423, 4.31, 19.28], [4.911, 6.731, 17.963], [8.44, 8.885, 17.92], [1.709, 6.609, 18.011], [5.133, 9.337, 17.793], [-0.35, 5.617, 23.602], [1.402, 4.322, 23.229], [6.622, 8.041, 18.313], [1.03, 3.693, 18.889], [3.221, 9.519, 19.558], [6.651, 0.365, 23.605], [3.106, 1.49, 20.037], [1.3, 9.122, 18.002], [8.403, 5.576, 21.645], [3.144, 8.519, 16.176], [1.402, 10.825, 21.648], [4.902, 5.576, 21.646], [4.902, 2.851, 21.842], [6.654, 1.392, 19.963], [4.902, 4.323, 23.229], [6.651, 6.987, 22.129], [6.688, 6.811, 19.988], [4.436, 1.37, 17.796], [-0.389, 1.494, 19.952], [1.402, 2.851, 21.84], [6.667, 9.411, 19.764], [3.151, 3.175, 23.655], [3.151, 1.736, 22.13], [4.926, 5.531, 19.584], [6.652, 8.424, 23.656], [1.4, 5.576, 21.646], [1.402, 9.572, 23.23], [8.944, 4.084, 18.18], [6.449, 4.281, 19.402], [-0.35, 6.986, 22.128], [4.902, 9.573, 23.231], [-0.35, 1.736, 22.129], [1.401, 8.103, 21.838], [3.151, 0.366, 23.606], [0.67, 2.1, 11.963], [1.363, 1.271, 17.895], [1.365, 10.515, 19.544], [-0.297, 6.902, 16.456], [6.65, 1.737, 22.131], [3.151, 6.987, 22.128], [4.974, 10.745, 19.464], [1.018, 9.168, 13.819], [2.897, 3.436, 16.501], [-0.141, 3.445, 16.166], [2.996, 5.917, 15.481], [2.707, 5.662, 11.808], [6.989, 6.595, 12.489], [-0.368, 6.452, 19.765], [6.499, 2.895, 17.016], [5.533, 10.177, 14.591], [2.331, 0.859, 14.807], [3.215, 6.775, 20.058], [1.753, 2.871, 14.794], [3.864, 10.511, 15.976], [8.267, 10.163, 15.431]]}, "run_times": ["melt and quench of 2 cells with the learned potential PET-MAD, 64 runs (158 atoms): 3,027 to 5,849 s each on 4 vCPUs (AMD EPYC).", "r²SCAN relaxation, 123 runs (158 atoms): 144 to 1,060 s each on 16 vCPUs (AMD EPYC, Intel Xeon).", "HSE06 single point, 4 runs (158 atoms): 428 to 952 s each on 16 vCPUs (AMD EPYC, Intel Xeon)."]}